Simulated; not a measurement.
{"formula": "HfTiTa14", "space_group": "Cmmm", "property": "electric field gradients and quadrupole couplings", "method": {"name": "r²SCAN", "program": "dft", "known_error": "In our tests on 74 crystals, 83 quadrupole couplings of various elements lay typically 10% from the measured ones, and within 25% four times in five, though small ones can be far off."}, "notes": ["The gradients are for atoms at rest. Vzz is the tensor's principal value of largest size. A coupling is the size of eQVzz/h, for the isotope's tabulated quadrupole moment Q (Stone, IAEA, INDC(NDS)-0833, 2021). A site's number counts its element's sites in the structure's order.", "Spin–orbit coupling is left out, which can move the gradients at and beside Hf and Ta. In our tests it moved some heavy elements' by next to nothing, and Bi's in Bi₂Se₃ by over half."], "caution": "Some of these results are doubtful; see the notes after them.", "structure": {"cell": {"a": 6.617, "b": 9.4, "c": 9.359}, "sites": [["Hf", "2a", 0, 0, 0], ["Ti", "2b", 0.5, 0, 0], ["Ta", "2c", 0.5, 0, 0.5], ["Ta", "2d", 0, 0, 0.5], ["Ta", "4e", 0.25, 0.25, 0], ["Ta", "4f", 0.25, 0.25, 0.5], ["Ta", "8n", 0, 0.2493, 0.2483], ["Ta", "8o", 0.2552, 0, 0.2568]], "relaxed_in": "r²SCAN", "starting_structure": "a calculated one from the Alexandria database"}, "values": {"sites": {"Hf": {"Vzz_1e21_V_per_m2": 4.5, "asymmetry": 0.02, "isotope": "177Hf", "quadrupole_coupling_size_MHz": 367, "highest_NQR_line_MHz": 78.6}, "Ti": {"Vzz_1e21_V_per_m2": 1.02, "asymmetry": 0.18, "Vzz_axis": "along a", "isotope": "49Ti", "quadrupole_coupling_size_MHz": 6.08, "highest_NQR_line_MHz": 1.3}, "Ta1": {"Vzz_1e21_V_per_m2": null}, "Ta2": {"Vzz_1e21_V_per_m2": 3.38, "asymmetry": 0.4, "isotope": "181Ta", "quadrupole_coupling_size_MHz": 259, "highest_NQR_line_MHz": 54.6}, "Ta3": {"Vzz_1e21_V_per_m2": 12.9, "asymmetry": 0.59, "isotope": "181Ta", "quadrupole_coupling_size_MHz": 988, "highest_NQR_line_MHz": 204}, "Ta4": {"Vzz_1e21_V_per_m2": 1.74, "asymmetry": 0.41, "isotope": "181Ta", "quadrupole_coupling_size_MHz": 133, "highest_NQR_line_MHz": 28.0}, "Ta5": {"Vzz_1e21_V_per_m2": -2.32, "asymmetry": 0.19, "isotope": "181Ta", "quadrupole_coupling_size_MHz": 178, "highest_NQR_line_MHz": 38.0}, "Ta6": {"Vzz_1e21_V_per_m2": 6.3, "asymmetry": 0.92, "isotope": "181Ta", "quadrupole_coupling_size_MHz": 483, "highest_NQR_line_MHz": 94.1}}}, "ground_state": {"method": "r²SCAN", "program": "dft", "energy_above_hull_meV_per_atom": 58, "magnetic_order": "none"}, "notes_on_the_results": {"notes": ["In 10²¹ V/m², Vzz comes out as −1.18 (asymmetry 0.51) at Ta1. That isn't given as a value, since it changes much with the k-points.", "At Ti, a coarser mesh of k-points changes the gradient by 7%.", "At Hf, Ta2, Ta3, Ta4, Ta5 and Ta6, a coarser mesh of k-points may change the gradient by up to a quarter, or by 0.04 × 10²¹ V/m² where it is small.", "Where the asymmetry is near 1, Vzz's sign and axis say little."]}, "run_times": {"this_property": ["r²SCAN single point with electric field gradients, 2 runs (16 atoms): 25 s (360 k-points) and 47 s (847 k-points) on 16 vCPUs (Intel Xeon)."]}}